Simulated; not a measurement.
{"formula": "ThTe", "space_group": "Pm-3m", "property": "plasma frequency and Fermi velocity", "method": {"name": "r²SCAN+rVV10", "program": "The DFT code and BoltzTraP2 26.3.1", "known_error": "In our tests on 28 metals, its plasma frequencies missed the measured ones by 13% in the median and were mostly too high, most of all in the magnets Fe and FeSn, at 1.7 and 2.6 times the measured."}, "notes": ["BoltzTraP2 interpolated the bands from 140 irreducible k-points. The sums over the Fermi surface are at 300 K, without spin–orbit coupling. The plasma frequency is Drude's, unscreened. All electrons are taken to have one mean free path λ, which isn't calculated. Correlations that make electrons heavier are left out."], "structure": {"cell": {"a": 3.846}, "sites": [["Th", "1a", 0, 0, 0], ["Te", "1b", 0.5, 0.5, 0.5]], "relaxed_in": "r²SCAN+rVV10", "starting_structure": "a measured one from the Crystallography Open Database"}, "values": {"plasma_frequency_eV": 4.36, "rms_fermi_velocity_1e5_m_per_s": 7.04, "resistivity_times_mean_free_path_1e-16_ohm_m2": 18.9}, "ground_state": {"method": "r²SCAN+rVV10", "program": "dft", "energy_above_hull_meV_per_atom": 0, "magnetic_order": "none"}, "run_times": {"this_property": ["r²SCAN+rVV10 single point with band energies, 3 runs (2 atoms, 686 k-points): from 4 s (bands at 140 k-points) to 6 s (bands at 320 k-points) on 4 vCPUs (AMD EPYC), summing to 15 s.", "BoltzTraP2, band interpolation and Boltzmann transport, 2 runs (2 atoms, 2 bands): 5 s (60 irreducible k-points) and 5 s (140 irreducible k-points) on 4 vCPUs (AMD EPYC).", "Together these used 1.7 vCPU-minutes."]}}